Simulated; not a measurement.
{"formula": "BaNiF5", "space_group": "P2_12_12_1", "property": "electric field gradients and quadrupole couplings", "method": {"name": "r²SCAN+U (U = 2.4 eV on Ni)", "program": "our DFT code", "known_error": "In our tests on 74 crystals, none a known magnet or with a U, 83 quadrupole couplings lay typically 10% from the measured ones, but small ones can be far off, and in four salts with nearly degenerate d orbitals Fe's Mössbauer splittings were mostly 1.6 to 3 times too large."}, "notes": ["The gradients are for atoms at rest. Vzz is the tensor's principal value of largest size. A coupling is the size of eQVzz/h, for the isotope's tabulated quadrupole moment Q (Stone, IAEA, INDC(NDS)-0833, 2021). A site's number counts its element's sites in the structure's order.", "The gradient at Ni is less sure than the known error says. In our repeats of gradients over 0.3 × 10²¹ V/m² that passed our other checks, our DFT code's and VASP's sizes differed by over a quarter at 17 of 48 sites of Ni and 12 of 44 of Ir, against 4% of all others.", "The gradients are those of the magnetic state, whose order, uneven filling of the orbitals or slight distortion can give a site a gradient or an asymmetry that the structure's symmetry forbids. Where it makes a site's atoms differ, the largest is given. An NQR line leaves out the hyperfine field of that order, which would split it.", "The remaining notes are on the crystal's structure and ground state.", "In our tests on five chlorides and bromides, the gap in r²SCAN with a U was up to 1.5 eV too narrow. We have tested no fluoride, whose gap may be several eV too narrow.", "r²SCAN+U can choose the wrong magnetic order, or give one to a crystal that really has none."], "caution": "The crystal's structure or ground state is in some doubt; see the notes after the results.", "structure": {"cell": {"a": 4.801, "b": 5.72, "c": 13.809}, "sites": [["Ba", "4a", 0.2295, 0.1433, 0.1599], ["Ni", "4a", 0.1562, 0.1313, 0.4166], ["F", "4a", 0.0055, 0.8983, 0.4859], ["F", "4a", 0.0451, 0.8737, -0.0009], ["F", "4a", 0.1402, 0.6343, 0.1645], ["F", "4a", 0.1892, 0.1038, 0.8269], ["F", "4a", 0.208, 0.6298, 0.844]], "relaxed_in": "r²SCAN+U (U = 2.4 eV on Ni)", "starting_structure": "a guess, made by putting other elements into another crystal's structure, and relaxing or resizing it with learned potentials"}, "values": {"sites": {"Ba": {"Vzz_1e21_V_per_m2": -3.55, "asymmetry": 0.51, "Vzz_axis": "towards a neighbouring F", "isotope": "137Ba", "quadrupole_coupling_size_MHz": 20.3, "highest_NQR_line_MHz": 10.6}, "Ni": {"Vzz_1e21_V_per_m2": -9.83, "asymmetry": 0.09, "isotope": "61Ni", "quadrupole_coupling_size_MHz": 38.5, "highest_NQR_line_MHz": 19.3}, "F1": {"Vzz_1e21_V_per_m2": 17.1, "asymmetry": 0.22}, "F2": {"Vzz_1e21_V_per_m2": 16.1, "asymmetry": 0.21}, "F3": {"Vzz_1e21_V_per_m2": 15.9, "asymmetry": 0.15}, "F4": {"Vzz_1e21_V_per_m2": 7.26, "asymmetry": 0.06}, "F5": {"Vzz_1e21_V_per_m2": 15.3, "asymmetry": 0.02}}}, "ground_state": {"method": "r²SCAN+U", "program": "our DFT code", "energy_above_hull_meV_per_atom": 0, "magnetic_order": "ferromagnetic"}, "notes_on_the_results": {"notes": ["The remaining notes are on the crystal's structure and ground state.", "The electrons with a U may settle in several states, and this is the lowest that a search found in this cell."]}, "run_times": {"this_property": ["Our DFT code, r²SCAN+U single point with electric field gradients (28 atoms, 120 k-points, spin-polarised): 1.7 min on 16 vCPUs (AMD EPYC)."]}}